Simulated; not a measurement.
{"formula": "LiSrAl3N4", "space_group": "P-1", "property": "relaxed structure and formation energy", "method": {"name": "r²SCAN", "program": "dft", "known_error": "On compounds other than oxides and halides in our tests, it missed measured formation enthalpies by 0.06 eV per atom and volumes by 1.6% on average. Its competing phases and elements may have used one too. Put on one zero, their energies agreed within 0.13 meV per atom in nine of ten, but about one magnetic run in fifty ended in another state."}, "notes": ["A learned potential took the relaxation's first steps, and DFT finished it. No distortion of lower symmetry was looked for, except any that an order of spins or orbitals brings, so the crystal may be unstable against one.", "The hull is built from a list of measured and predicted phases of these elements, in the same method. Most of those were relaxed by a learned potential and then loosely by DFT, which in a few left the potential's cell as it was.", "A label such as Li1 counts that element's sites, in the structure's order.", "The formation energy is relative to bcc Li, fcc Sr (ferromagnetic in r²SCAN, unlike the real metal; the moments lower that metal by about 8 meV per Sr atom), fcc Al and N₂ molecules.", "Our list of phases has no other structure of this formula, so none was compared.", "The gap in r²SCAN is typically 20 to 30% too narrow, by our tests."], "values": {"formation_energy_eV_per_atom": -1.367, "energy_above_hull_meV_per_atom": 0, "cohesive_energy_eV_per_atom": 5.07, "band_gap_eV": 3.45, "gap_is_direct": false, "least_direct_gap_eV": 3.65, "density_g_per_cm3": 3.72, "volume_Å3_per_atom": 11.48, "magnetic_order": "none", "dimensions_of_bonding": 3, "is_polar": false, "nearest_neighbours_Å": {"Al–N": 1.86, "Li–N": 1.98, "Sr–N": 2.64}, "neighbours": {"Li1 and Li2": "4 N (3 at 1.98 to 2.09 and 1 at 2.35 to 2.37 Å) [LiN₄, with angles of 88 to 122°]", "Sr1 and Sr2": "8 N at 2.64 to 2.98 Å [SrN₈ cube; more N from 3.54 Å]", "Al1 and Al4": "4 N at 1.86 to 1.96 Å and 2 Al at 2.62 to 2.64 Å [AlN₄, with angles of 94 to 119°]", "Al2, Al3, Al5 and Al6": "4 N at 1.87 to 1.97 Å and 1 Al at 2.63 to 2.64 Å [AlN₄, with angles of 93 to 119°]", "N1 and N5": "3 Al at 1.86 to 1.89 Å, 1 Li at 2.35 to 2.37 Å and 2 Sr at 2.76 to 2.98 Å", "N2, N3, N4, N6, N7 and N8": "3 Al at 1.86 to 1.97 Å, 1 Li at 1.98 to 2.09 Å and 2 Sr at 2.64 to 2.88 Å"}, "shortest_distances_of_other_pairs_Å": {"Li–Al": 2.7, "Sr–Al": 3.09, "Sr–Sr": 3.17, "Li–Sr": 3.22, "Li–Li": 3.24}, "lowest_mixture_of_other_formulas": [{"formula": "Sr3Al3N5", "space_group": "P-1", "share_of_atoms": 0.407, "formation_energy_eV_per_atom": -1.292, "structure_is_from": "the Materials Project"}, {"formula": "AlN", "space_group": "P6_3mc", "share_of_atoms": 0.37, "formation_energy_eV_per_atom": -1.631, "structure_is_from": "the Materials Project"}, {"formula": "Li3AlN2", "space_group": "Ia-3", "share_of_atoms": 0.222, "formation_energy_eV_per_atom": -0.995, "structure_is_from": "the Materials Project"}], "energy_above_that_mixture_meV_per_atom": -16}, "measured": ["Measured: density 3.67 g/cm³ (Eu2+-activated phosphor).", "Measured: optical gap 4.7 eV."], "structure": {"cell": {"a": 5.838, "b": 7.473, "c": 9.917, "alpha": 83.63, "beta": 76.83, "gamma": 79.59}, "sites": [["Li", "2i", 0.0313, 0.1738, 0.3881], ["Li", "2i", 0.2897, 0.3203, 0.8552], ["Sr", "2i", 0.4762, 0.1159, 0.1283], ["Sr", "2i", 0.4957, 0.366, 0.3727], ["Al", "2i", 0.031, 0.939, 0.1244], ["Al", "2i", 0.0524, 0.4543, 0.6232], ["Al", "2i", 0.0635, 0.7035, 0.8669], ["Al", "2i", 0.3216, 0.057, 0.6003], ["Al", "2i", 0.325, 0.5597, 0.1019], ["Al", "2i", 0.3318, 0.7915, 0.3525], ["N", "2i", 0.1144, 0.4171, 0.2202], ["N", "2i", 0.1263, 0.145, 0.9957], ["N", "2i", 0.1507, 0.6324, 0.4716], ["N", "2i", 0.1589, 0.9093, 0.7387], ["N", "2i", 0.3018, 0.7908, 0.1674], ["N", "2i", 0.331, 0.2952, 0.6438], ["N", "2i", 0.3373, 0.0228, 0.4117], ["N", "2i", 0.3488, 0.5686, 0.9075]], "relaxed_in": "r²SCAN", "before_relaxation": {"source": "a calculated one from the Materials Project", "space_group": "P-1", "cell": {"a": 5.885, "b": 7.531, "c": 9.998, "alpha": 83.58, "beta": 76.82, "gamma": 79.55}, "sites": [["Li", "2i", 0.0327, 0.1745, 0.3875], ["Li", "2i", 0.2906, 0.3201, 0.8559], ["Sr", "2i", 0.4762, 0.1165, 0.1283], ["Sr", "2i", 0.4975, 0.3653, 0.3737], ["Al", "2i", 0.0309, 0.9382, 0.1246], ["Al", "2i", 0.052, 0.4543, 0.6234], ["Al", "2i", 0.0642, 0.7037, 0.867], ["Al", "2i", 0.3211, 0.0572, 0.6], ["Al", "2i", 0.3244, 0.559, 0.1023], ["Al", "2i", 0.3319, 0.7915, 0.3521], ["N", "2i", 0.1137, 0.4163, 0.2202], ["N", "2i", 0.1263, 0.1449, 0.9961], ["N", "2i", 0.1512, 0.6319, 0.4711], ["N", "2i", 0.1591, 0.9097, 0.7389], ["N", "2i", 0.302, 0.7906, 0.1673], ["N", "2i", 0.3308, 0.2953, 0.644], ["N", "2i", 0.338, 0.0226, 0.4116], ["N", "2i", 0.3492, 0.5691, 0.9077]]}}, "notes_on_the_results": {"notes": ["Through its 4 N, each Li shares edges with 3 Sr and 2 Al, and corners with 2 Sr and 8 Al. Through its 8 N, each Sr shares faces with 2 Sr, edges with 3 Li and 9 Al, and corners with 2 Li and 6 Al. Through their 4 N, Al1 and Al4 each share edges with 3 Sr and 2 Al, and corners with 4 Li, 2 Sr and 4 Al (Al–N–Al 108 to 164°). Through their 4 N, Al2, Al3, Al5 and Al6 each share edges with 1 Li, 3 Sr and 1 Al, and corners with 2 Li, 2 Sr and 6 Al (Al–N–Al 108 to 165°).", "The relaxed crystal is itself among the listed phases, one from the Materials Project, and the Materials Project or the COD lists a sample in its space group.", "No moments survive from a start with parallel spins.", "The band gap is indirect, from a point near k = (0.13, 0.33, 0.5) to the zone-boundary point k = (0.5, 0.5, 0.5). The least direct gap lies at a point near k = (0.22, 0.39, 0.54). Here k is in the reciprocal axes of the conventional cell."]}, "run_times": {"relaxation_and_ground_state": ["The learned potential PET-MAD, first guess at the structure, which DFT may not use (36 atoms): 16 s on 4 vCPUs (AMD EPYC).", "r²SCAN single point (36 atoms, 24 k-points, spin-polarised): 25 s on 4 vCPUs (Intel Xeon).", "r²SCAN single point (36 atoms, 100 k-points): 23 s on 16 vCPUs (Intel Xeon).", "r²SCAN relaxation (36 atoms, 24 k-points, 5 steps): 12 s on 16 vCPUs (AMD EPYC).", "r²SCAN single point with band energies, 2 runs (36 atoms, 30 k-points): 1.8 min (bands at 30 k-points) and 2.0 min (bands at 118 k-points) on 4 vCPUs.", "r²SCAN single point with band energies (36 atoms, 30 k-points, bands at 52 k-points): 4 s on one H100 GPU.", "Together these used 27 vCPU-minutes and 4 s of an H100."]}}